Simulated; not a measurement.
{"formula": "Sr2ZnP2", "space_group": "Ibam", "property": "point defect", "of": {"defect": "Sr on Zn's site"}, "method": {"name": "HSE06 supercell at one k-point, with the atoms held where r²SCAN+rVV10 left them after a search in PBEsol, and corrected for its size", "program": "VASP 6.6.1, with our DFT code for the band gap and the permittivities, and pydefect 0.10.1 for the correction"}, "notes": ["Charges from +2 to −2 were calculated, in a supercell of 50 atoms whose images lie 11.6 Å apart. There, at one mean-value k-point, away from Γ, VASP relaxed twelve defect structures with PBEsol, and then, with r²SCAN+rVV10, the best at each charge that the defect held. A relaxation stops, often at its first step in the second functional, once it is predicted to gain under 4 meV more in the first or 8 meV in the second, and that gain is counted. One that runs out of steps may have up to 50 meV left. The size correction (after Kumagai and Oba) uses a static permittivity of 14 to 21 by axis.", "VASP then ran HSE06 on one of the defect's structures and on the perfect cell, with the atoms held. Those are the states that were stable in r²SCAN or might become so, and the hybrid hasn't tested any other charge. The valence-band top is the perfect cell's highest level, moved by r²SCAN's step from its k-point to the true top, and the gap of 1.4 eV is HSE06's by our DFT code.", "An electron that might trap itself beside it wasn't sought. Only the nearest neighbours are listed, so longer bonds may be left out."], "caution": "The crystal's structure or ground state is in some doubt; see the notes after the results.", "structure": {"cell": {"a": 6.443, "b": 12.456, "c": 6.173}, "sites": [["Sr", "8j", 0.1912, 0.3594, 0], ["Zn", "4a", 0, 0, 0.25], ["P", "8j", 0.2089, 0.1109, 0]], "relaxed_in": "r²SCAN+rVV10", "starting_structure": "a calculated one from the Open Quantum Materials Database"}, "values": {"host_band_gap_eV": 1.4, "stable_charges": [0], "transition_levels": []}, "ground_state": {"method": "r²SCAN+rVV10", "program": "our DFT code", "energy_above_hull_meV_per_atom": 0, "magnetic_order": "none"}, "notes_on_the_results": {"notes": ["The defect is neutral at every Fermi level, with no level found in the gap. No positive state was found to be stable in the gap. No negative state was found to be stable in the gap.", "Counting from the valence-band top, the study from r²SCAN+rVV10's energies, in the same gap, has no level in the gap.", "At a charge of 0, it has 4 P at 2.76 Å, 2 Zn at 3.16 Å and 4 Sr at 3.21 Å, where Zn had 4 P at 2.47 Å, 4 Sr at 3.07 Å and 2 Zn at 3.09 Å.", "The remaining notes are on the crystal's structure and ground state.", "At its size, the gap in r²SCAN+rVV10 is typically 20 to 40% too narrow, by our tests, and can be under half the real one."], "on_the_method": {"known_error": "This sort of defect wasn't checked systematically, but donors' levels deeper than 0.1 eV were 0.3 eV from measured ones on average, and anion vacancies' 0.5 eV."}}, "run_times": {"this_property": ["Our DFT code, r²SCAN single point, 2 runs (10 atoms): 10 s (36 k-points) and 14 s (147 k-points) on 4 vCPUs (AMD EPYC).", "Our DFT code, r²SCAN single point with band energies, 2 runs (10 atoms, 36 k-points): 8 s (bands at 8 k-points) and 21 s (bands at 63 k-points) on 4 vCPUs (AMD EPYC).", "Our DFT code, HSE06 single point with band energies (10 atoms, 75 k-points, bands at 1 k-point): 2.1 min on 16 vCPUs (Intel Xeon).", "Our DFT code, r²SCAN single point with band energies (10 atoms, 75 k-points, bands at 4 k-points): 10 s on 4 vCPUs (Intel Xeon).", "Our DFT code, r²SCAN DFPT Γ-point phonons, permittivity and Born charges with their ground state (10 atoms, 96 k-points, further k-points of its own for the field's response): 40 s on 16 vCPUs (Intel Xeon).", "pydefect, finite-size charge corrections, 10 runs: 1 s each on 4 vCPUs (AMD EPYC), summing to 10 s.", "Its runs, timed or not, include those on the perfect crystal, and the semilocal search for the defect's structures."]}}